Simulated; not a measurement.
{"property": "core-level binding energies and their shifts (XPS)", "surface": "amorphous InGaZnO₄ with 6.9 OH per nm²", "species": "AlMe2Cl (chlorodimethylaluminium), adsorbed whole. Its Al is bonded to 1 O of the surface; its Cl is bonded to 1 Zn of the surface. It accepts 1 hydrogen bond. Within the slab 2 Zn–O bonds opened and 1 Ga–O bond formed.", "structure_from": "r²SCAN+rVV10 in our DFT code relaxed it, after a search with a learned potential. It's the lowest structure found in which the adsorbate stays whole, and its reactions, which may lead lower, weren't searched for. In that functional it lies at -2.31 eV from the clean slab and the free adsorbate.", "series": ["Core levels after adsorption of the methylaluminium chlorides on amorphous InGaZnO₄ with 6.9 OH per nm², changing the number of Cl", "Core levels after adsorption of compounds of Al on amorphous InGaZnO₄ with 6.9 OH per nm², changing the ligands", "Core levels after adsorption of AlMe2Cl on hydroxylated amorphous oxides, changing the oxide"], "slab": "The slab was cut from a glass that the learned potential PET-MAD-S 1.6 quenched from the melt, and that r²SCAN+rVV10 relaxed to zero stress. Its lower part is held, and carries three split water molecules. That potential placed the water, and annealed the slab, and r²SCAN+rVV10 then chose among several forms. Here its cell has 55 O, 12 Zn, 12 In, 12 Ga, 20 H, Al, 2 C and Cl in all, on 1.16 nm², which makes 0.86 of the added species per nm². This is one patch of 1.2 nm² of one glass, whose sites differ from each other and from other patches'. The clean face is metastable, as a rearranged form of a slab of 105 atoms lies about 0.4 eV lower in r²SCAN+rVV10.", "definition": "A binding energy is the energy that takes one electron out of that atom's core shell, with the other electrons relaxed and the nuclei held, as in the main line of an X-ray photoelectron spectrum (XPS). It counts from the clean face's vacuum level, with the substrate's own lines held where they are on the clean face, as spectra are aligned in practice. A measured spectrum counts from the sample's Fermi level, and so lies several eV lower, so it's the distances between the lines here, the substrate's included, that compare with one. A shift is this line less the other, so that a positive one is a higher binding energy. Its initial-state part is the change in the depth of the shell's Kohn–Sham level without a hole, and its final-state part is the rest, which is negative where the hole is better screened. Satellites, multiplets and vibrations are left out.", "method": "Plane-wave PAW DFT in VASP 6.6.1, in r²SCAN, HSE06 and PBEsol, all on that one structure, with a cutoff of 450 eV, real-space projectors, Gaussian smearing of 0.05 eV, the Γ point, and the Coulomb kernel cut off across the vacuum. The PAW files are O, Zn, In_d, Ga_d, H, Al_GW, C and Cl_GW. Each energy is the difference of two self-consistent total energies, with and without the hole (ΔSCF). The hole is spherical and has no spin, and the rest of the core is frozen. The runs have no spin. The electron leaves the slab. Our own classical correction turns the thin slab, with a hole in every cell, into a thick solid with one hole. It treats the hole as a charge in a layered dielectric (after Komsa and Pasquarello, Phys. Rev. Lett. 110, 095505, 2013), whose permittivity is the slab's own answer to a field in r²SCAN. With a hole the bands' fillings are held, with few or no empty bands, so VASP's warnings of too few bands and of their order are expected. The energy is minimised until a step gains under 3 meV, or for at most 16 steps (twice, if those still gain over 30), in PBEsol from the ground state's orbitals, and then in each other functional from the last one's. That aims at the state which grows out of the ground state, though where the hole pulls an empty level down, electrons can drift into it. Charges are Bader's, from critic2, and count the hole's own. They're only a rough guide to a shift, since a hole makes its atom's basin swell, and the border between two atoms of one element moves easily. So a species' gain of Bader electrons overstates what the hole draws from the slab, most of all where its atom is bonded to the surface. A bond here is a distance within about 0.4 Å of the sum of two covalent radii.", "scale": "The calculation gives only differences, so each functional is made to match one measured line of each element, which no shift depends on: Al 2p3/2 at 72.7 eV from the Fermi level in aluminium (as given by Preobrajenski et al., 2021), with HSE06 made to match r²SCAN on AlCl3 gas instead; Cl 2p3/2 at 207.39 eV in HCl gas (as given by Beach, 1985); C 1s at 290.84 eV in CH4 gas (as given by Wang and Chong, 2025); Zn 2p3/2 at 1021.8 eV from the Fermi level in zinc (as given by the X-Ray Data Booklet), with HSE06 made to match r²SCAN on ZnMe2 gas instead; O 1s at 539.9 eV in H2O gas (as given by Ozaki et al., 2016); Ga 2p3/2 at 1116.4 eV from the Fermi level in gallium (as given by the X-Ray Data Booklet), with HSE06 made to match r²SCAN on GaMe3 gas instead; In 3d5/2 at 443.9 eV from the Fermi level in indium (as given by the X-Ray Data Booklet), with HSE06 made to match r²SCAN on InMe3 gas instead. ", "known_errors": "Our lab check was on OH, water and small molecules on oxides, half of them on TiO₂. r²SCAN missed 14 measured shifts between two lines of one element in one sample by 0.30 eV on average, or 11% of their mean size (HSE06 by 0.31 eV and PBEsol by 0.29 eV), and by 1.1 at most, and had the right sign in 14 of the 14 of 0.2 eV or more. It missed 4 distances between lines of unlike elements by 0.34 eV on average, or 0.16% (HSE06 by 0.26 eV and PBEsol by 0.53 eV), and by 0.5 at most. That met our own marks. It had no case like this one, with such a species on this sort of substrate, so these values' errors may be larger. The scale of Al, Zn, Ga and In is set in a metallic crystal, and carries over to other materials less well. On such scales r²SCAN's binding energies of gases were off from measurements by -0.1 to +0.1 eV for Sn, -1.2 to -0.3 eV for Ti, -1.1 to -0.3 eV for Cr, +0.3 to +0.4 eV for Fe and +0.2 to +0.9 eV for Co (at most 0.3%), and no other element was tested. A distance between such a line and another element's has that error too, and shifts between like compounds should be surer. On the molecules by which we chose the PAW files, r²SCAN's shifts differed on average from those of all-electron PySCF, whose whole core relaxes, by 0.15 eV for Al (6%; 6 molecules; 0.09 eV in the final-state part alone), 0.09 eV for Cl (3%; 7 molecules; 0.03 eV in the final-state part alone), 0.05 eV for C (1%; 10 molecules; 0.03 eV in the final-state part alone), 0.14 eV for Zn (6%; 3 molecules; 0.29 eV in the final-state part alone), 0.03 eV for O (2%; 8 molecules; 0.05 eV in the final-state part alone), 0.04 eV for Ga (2%; 4 molecules; 0.29 eV in the final-state part alone) and 0.04 eV for In (2%; 3 molecules; 0.08 eV in the final-state part alone). In tests on a few insulators and semiconductors, a line moved by 0.03 eV on average and 0.16 at most with the holes twice as far apart, at the same coverage (21 holes, in PBEsol); by 0.03 eV on average and 0.10 at most with a thicker slab (9 holes, in PBEsol); by 0.01 eV on average and 0.08 at most with a finer k-mesh (15 holes, in PBEsol); by 0.03 eV on average and 0.13 at most with a cutoff of 600 eV and exact projectors (9 holes, in r²SCAN). Between our thin slabs of one compound, the distance of the substrate's own lines from each other varies by up to about 0.4 eV (0.7 in SrTiO₃). No shift of a surface species from a free molecule was checked against measurements, and such a one also has the error of the face's vacuum level. The lines are for this coverage, and include the field of the species in the other cells. In three PBEsol tests outside metals, a quarter of the coverage moved a line by 0.14 to 0.37 eV, or 14 to 27% of the species' change to the vacuum level. A line also depends on its structure: bonds 0.02 Å shorter moved one molecule's Hf 4f by 0.22 eV.", "not_calculated": "The lines of 1 further sort of atom in or beside the species.", "substrate": {"about": "Its own lines are of a hole on one atom near the clean slab's middle, which is only 5 Å under its outermost atoms, moved by their initial-state shifts to the mean of that element's atoms there.", "binding_energy_eV": {"In 3d5/2": {"r²SCAN": 448.97, "HSE06": 449.05, "PBEsol": 448.82}, "Ga 2p3/2": {"r²SCAN": 1121.72, "HSE06": 1121.84, "PBEsol": 1121.49}, "Zn 2p3/2": {"r²SCAN": 1025.85, "HSE06": 1025.97, "PBEsol": 1025.75}, "O 1s": {"r²SCAN": 534.55, "HSE06": 534.54, "PBEsol": 534.64}}, "standard_deviation_of_those_atoms'_levels_in_r²SCAN_eV": {"In": 0.35, "Ga": 0.36, "Zn": 0.21, "O": 0.43}, "electronic_permittivity_in_the_slab's_middle_in_r²SCAN": 4.0, "change_of_the_vacuum_level_from_the_clean_face's_in_r²SCAN_eV": 0.5}, "lines": [{"line": "Al 2p3/2", "atom": "Al1", "which_is": "Al in AlMe2Cl, bonded to 2 C and Cl, and to O of the surface", "atoms_like_it_with_itself": 1, "bond_lengths_ang": {"C": [1.95, 1.97], "Cl": [2.3], "surface O": [1.82]}, "height_over_the_clean_face's_outermost_heavy_atom_ang": 1.3, "binding_energy_eV": {"r²SCAN": 78.32, "HSE06": 78.31, "PBEsol": 78.15}, "shifts": [{"from": "free AlMe2Cl's Al bonded to 2 C and Cl", "eV": {"r²SCAN": -2.14, "HSE06": -2.12, "PBEsol": -2.22}, "initial-state_part_in_r²SCAN_eV": -0.96, "final-state_part_in_r²SCAN_eV": -1.18}], "in_r²SCAN": {"bader_charge_without_and_with_the_hole_e": [2.34, 2.48], "species'_gain_of_bader_electrons_with_the_hole": 0.2, "correction_for_the_hole's_images_already_included_eV": 3.12}}, {"line": "Cl 2p3/2", "atom": "Cl2", "which_is": "Cl in AlMe2Cl, bonded to Al, and to Zn of the surface", "atoms_like_it_with_itself": 1, "bond_lengths_ang": {"Al": [2.3], "surface Zn": [2.42]}, "hydrogen_bonds": ["accepted from O, 2.38 Å from the H"], "height_over_the_clean_face's_outermost_heavy_atom_ang": 0.8, "binding_energy_eV": {"r²SCAN": 204.1, "HSE06": 204.12, "PBEsol": 204.06}, "shifts": [{"from": "free AlMe2Cl's Cl bonded to Al", "eV": {"r²SCAN": -1.26, "HSE06": -1.21, "PBEsol": -1.31}, "initial-state_part_in_r²SCAN_eV": 0.17, "final-state_part_in_r²SCAN_eV": -1.43}], "in_r²SCAN": {"bader_charge_without_and_with_the_hole_e": [-0.76, -0.02], "species'_gain_of_bader_electrons_with_the_hole": 0.18, "correction_for_the_hole's_images_already_included_eV": 3.0}}, {"line": "C 1s", "atom": "C3", "which_is": "C in AlMe2Cl, bonded to 3 H and Al", "atoms_like_it_with_itself": 1, "bond_lengths_ang": {"H": [1.09, 1.09, 1.09], "Al": [1.95]}, "height_over_the_clean_face's_outermost_heavy_atom_ang": 3.2, "binding_energy_eV": {"r²SCAN": 288.16, "HSE06": 288.24, "PBEsol": 288.22}, "shifts": [{"from": "free AlMe2Cl's C bonded to 3 H and Al", "eV": {"r²SCAN": -1.74, "HSE06": -1.7, "PBEsol": -1.78}, "initial-state_part_in_r²SCAN_eV": -0.94, "final-state_part_in_r²SCAN_eV": -0.8}], "in_r²SCAN": {"bader_charge_without_and_with_the_hole_e": [-0.66, -1.36], "species'_gain_of_bader_electrons_with_the_hole": 0.1, "correction_for_the_hole's_images_already_included_eV": 3.4}}, {"line": "C 1s", "atom": "C4", "which_is": "C in AlMe2Cl, bonded to 3 H and Al", "atoms_like_it_with_itself": 1, "bond_lengths_ang": {"H": [1.09, 1.1, 1.1], "Al": [1.97]}, "height_over_the_clean_face's_outermost_heavy_atom_ang": 0.6, "binding_energy_eV": {"r²SCAN": 288.33, "HSE06": 288.41, "PBEsol": 288.35}, "shifts": [{"from": "free AlMe2Cl's C bonded to 3 H and Al", "eV": {"r²SCAN": -1.57, "HSE06": -1.53, "PBEsol": -1.65}, "initial-state_part_in_r²SCAN_eV": -0.44, "final-state_part_in_r²SCAN_eV": -1.13}], "in_r²SCAN": {"bader_charge_without_and_with_the_hole_e": [-0.75, -1.35], "species'_gain_of_bader_electrons_with_the_hole": 0.1, "correction_for_the_hole's_images_already_included_eV": 3.02}}, {"line": "Zn 2p3/2", "atom": "Zn5", "which_is": "surface Zn bonded to 3 O, and to Cl of the species", "atoms_like_it_with_itself": 1, "bond_lengths_ang": {"O": [1.86, 1.95, 2.04], "species Cl": [2.42]}, "height_over_the_clean_face's_outermost_heavy_atom_ang": -0.8, "binding_energy_eV": {"r²SCAN": 1026.54, "HSE06": 1026.68, "PBEsol": 1026.41}, "shifts": [{"from": "the substrate's own line", "eV": {"r²SCAN": 0.69, "HSE06": 0.7, "PBEsol": 0.66}, "initial-state_part_in_r²SCAN_eV": 0.44, "final-state_part_in_r²SCAN_eV": 0.25}], "in_r²SCAN": {"bader_charge_without_and_with_the_hole_e": [1.28, 1.87], "correction_for_the_hole's_images_already_included_eV": 2.8}}, {"line": "O 1s", "atom": "O6", "which_is": "surface O bonded to H and In, and to Al of the species", "atoms_like_it_with_itself": 1, "bond_lengths_ang": {"H": [0.97], "In": [2.16], "species Al": [1.82]}, "height_over_the_clean_face's_outermost_heavy_atom_ang": 0.2, "binding_energy_eV": {"r²SCAN": 537.36, "HSE06": 537.37, "PBEsol": 537.23}, "shifts": [{"from": "the substrate's own line", "eV": {"r²SCAN": 2.81, "HSE06": 2.84, "PBEsol": 2.59}, "initial-state_part_in_r²SCAN_eV": 1.31, "final-state_part_in_r²SCAN_eV": 1.5}], "in_r²SCAN": {"bader_charge_without_and_with_the_hole_e": [-1.44, null], "correction_for_the_hole's_images_already_included_eV": 2.93}}, {"line": "Ga 2p3/2", "atom": "Ga7", "which_is": "surface Ga bonded to 5 O", "atoms_like_it_with_itself": 1, "bond_lengths_ang": {"O": [1.86, 1.89, 1.97, 2.0, 2.05]}, "height_over_the_clean_face's_outermost_heavy_atom_ang": -4.4, "binding_energy_eV": {"r²SCAN": 1122.01, "HSE06": 1122.18, "PBEsol": 1121.77}, "shifts": [{"from": "the substrate's own line", "eV": {"r²SCAN": 0.29, "HSE06": 0.33, "PBEsol": 0.28}, "initial-state_part_in_r²SCAN_eV": 0.14, "final-state_part_in_r²SCAN_eV": 0.15}], "in_r²SCAN": {"bader_charge_without_and_with_the_hole_e": [1.92, 2.3], "correction_for_the_hole's_images_already_included_eV": 2.53}}, {"line": "O 1s", "atom": "O8", "which_is": "surface O bonded to 3 Ga", "atoms_like_it_with_itself": 1, "bond_lengths_ang": {"Ga": [1.85, 1.86, 2.05]}, "height_over_the_clean_face's_outermost_heavy_atom_ang": -2.6, "binding_energy_eV": {"r²SCAN": 535.01, "HSE06": 535.02, "PBEsol": 535.1}, "shifts": [{"from": "the substrate's own line", "eV": {"r²SCAN": 0.47, "HSE06": 0.48, "PBEsol": 0.45}, "initial-state_part_in_r²SCAN_eV": 0.01, "final-state_part_in_r²SCAN_eV": 0.46}], "in_r²SCAN": {"bader_charge_without_and_with_the_hole_e": [-1.3, -0.79], "correction_for_the_hole's_images_already_included_eV": 2.64}}], "agreement_of_the_functionals": {"shifts_whose_sign_they_agree_on": 8, "shifts_whose_sign_they_disagree_on": 0, "their_mean_span": "0.09 eV, or 7% of the shifts' mean size"}, "clean_face's_top_atoms'_binding_energies_in_r²SCAN_eV": ["O bonded to H, Ga and In, 2.7 Å deep: 535.99", "O bonded to H, Ga and In, 0.3 Å deep: 537.20", "Ga bonded to 4 O, 2.0 Å deep: 1121.90", "Ga bonded to 4 O, 2.5 Å deep: 1122.23", "Zn bonded to 4 O, 1.8 Å deep: 1026.25", "O bonded to H and Ga, 0.0 Å deep: 536.09", "O bonded to H and Ga, 0.4 Å deep: 536.46", "O bonded to H and 2 Zn, 1.8 Å deep: 536.45", "O bonded to H, In and Zn, 0.5 Å deep: 535.83", "Ga bonded to 5 O, 1.8 Å deep: 1122.26"], "structure": {"about": "In Å, with z along the outward normal. The atoms with lines are numbered, and the rest of the species and the slab's nearest atoms follow.", "cell_ang": [[10.829, 0.0, 0.0], [0.318, 10.751, 0.0], [0.0, 0.0, 26.0]], "atoms": ["Al1 0.00 0.00 0.00", "Cl2 -0.72 -2.13 -0.47", "C3 -0.43 0.31 1.87", "C4 1.84 0.02 -0.69", "Zn5 -2.49 -2.43 -2.10", "O6 -0.98 1.08 -1.09", "Ga7 -5.87 -3.53 -5.64", "O8 -4.87 -3.26 -3.87", "H 1.91 -0.14 -1.78", "H 2.36 -0.80 -0.19", "H 2.39 0.94 -0.47", "H 0.07 -0.41 2.53", "H -1.50 0.21 2.06", "H -0.13 1.30 2.20", "H -1.94 0.99 -1.03", "Ga -4.65 -4.57 -2.58", "O -5.89 -5.38 -5.63", "O -2.89 -4.25 -2.02", "Ga -6.00 -1.85 -3.39", "O -7.12 -2.42 -4.74", "H -6.95 -1.26 -1.31", "O -3.51 -0.92 -1.41", "O -4.25 -2.77 -6.46", "O -6.75 -3.32 -7.42", "O -2.32 -1.49 -3.90", "In -0.42 2.45 -2.67", "H 0.83 -2.39 -2.26", "H -4.41 -1.15 -1.12", "O -6.36 -1.96 -1.61", "Zn -3.55 0.01 -3.12", "H -0.43 -3.72 -3.66", "O 1.71 2.95 -2.51", "O 0.61 -2.39 -3.20", "In -5.36 -1.74 -8.03", "O -3.95 -6.10 -3.37", "O -5.29 -0.25 -3.87", "O -0.36 0.99 -4.08", "Ga -4.37 -6.12 -6.37"]}, "run_times": ["the ground state of a slab in VASP, in PBEsol and then r²SCAN and then HSE06, with its answer to a field (115 atoms): 1,276 s on 16 vCPUs (Intel Xeon).", "a core hole of a slab in VASP, in PBEsol and then r²SCAN and then HSE06, 8 runs (115 atoms): 880 to 1,651 s each on 16 vCPUs (AMD EPYC, Intel Xeon)."]}